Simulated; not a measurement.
{"material": "amorphous Sb₂₀Si₁₃Te₃₅Se₃₂", "nominal_atomic_percent": {"Sb": 20.0, "Se": 32.0, "Si": 13.0, "Te": 35.0}, "how_its_cells_were_made": "A learned potential (a NEP) cooled 6 melts of about 100 atoms (starting temperature 1200 K) at 0.7 K/ps, under 0.3 GPa, and another, PET-MAD, annealed them. VASP, in r²SCAN+rVV10 without spin, then relaxed each glass's atoms and volume at 0 K. The melts were cooled under a load, which was chosen to bring six trial glasses near their measured densities. So fast a quench leaves more disorder than a real glass has, and the composition may really crystallise or unmix.", "cell": "Number 2 of 6. One cell's values scatter about the glass's.", "atoms_in_the_cell": {"Sb": 20, "Se": 32, "Si": 13, "Te": 35}, "structure": {"method": "A learned potential's quench, last relaxed in r²SCAN+rVV10 by our DFT code.", "cubic_cell_side_angstrom": 14.936, "positions_angstrom": {"Sb": [[6.57, 14.39, 11.98], [4.12, 12.03, 5.02], [12.67, 2.13, 4.09], [10.67, 9.29, 14.79], [8.64, 4.07, 3.63], [9.18, 14.18, 3.19], [1.12, 0.5, 12.34], [13.92, 3.98, 12.01], [9.69, 11.58, 11.71], [1.55, 5.5, 14.56], [4.46, 3.18, 6.33], [5.22, 14.55, 7.36], [1.68, 13.32, 2.5], [13.26, 9.14, 10.75], [12.2, 5.42, 2.19], [8.45, 2.73, 14.33], [9.8, 13.78, 6.94], [3.7, 8.49, 1.94], [5.63, 5.36, 14.68], [6.67, 9.56, 12.96]], "Se": [[12.98, 7.49, 3.6], [12.79, 4.93, 9.86], [5.53, 1.67, 4.43], [2.94, 0.58, 1.95], [10.55, 2.51, 1.25], [1.44, 5.01, 8.24], [6.31, 2.34, 12.19], [14.18, 1.86, 0.08], [2.52, 14.34, 5.41], [12.13, 10.11, 5.6], [11.37, 10.66, 1.98], [12.18, 11.03, 9.04], [11.84, 14.21, 14.86], [8.93, 10.36, 7.73], [9.34, 8.58, 11.31], [9.34, 8.42, 4.39], [0.15, 13.48, 8.0], [1.73, 7.03, 4.93], [7.26, 14.64, 9.08], [8.22, 5.29, 10.85], [6.57, 3.31, 1.11], [5.05, 4.72, 9.52], [0.54, 7.01, 11.3], [12.13, 13.49, 5.77], [3.0, 8.49, 7.87], [6.69, 7.93, 8.6], [5.07, 7.55, 11.9], [14.17, 14.33, 2.95], [1.85, 10.71, 4.96], [2.26, 2.93, 4.97], [8.89, 11.24, 14.19], [14.18, 7.66, 7.77]], "Si": [[6.82, 3.51, 10.36], [8.84, 8.51, 9.12], [11.39, 9.14, 3.67], [13.28, 14.7, 7.3], [13.97, 12.29, 9.6], [6.29, 6.5, 10.32], [3.34, 1.1, 4.13], [13.97, 14.56, 0.7], [2.99, 8.84, 5.61], [14.69, 6.12, 9.42], [1.37, 7.03, 7.2], [10.28, 9.05, 6.4], [11.94, 1.58, 14.62]], "Te": [[13.08, 6.99, 14.68], [9.29, 6.38, 1.8], [10.59, 7.1, 7.96], [4.33, 11.29, 1.4], [7.84, 14.67, 14.7], [11.8, 0.46, 9.25], [5.08, 5.67, 5.23], [6.93, 11.49, 10.74], [11.17, 4.48, 4.88], [9.32, 1.17, 5.32], [6.28, 7.92, 0.96], [7.86, 2.15, 8.48], [4.46, 11.33, 13.6], [6.57, 14.38, 2.25], [0.78, 13.0, 14.73], [8.87, 5.77, 14.05], [11.42, 2.57, 12.37], [3.55, 1.08, 9.11], [9.38, 14.54, 11.89], [0.65, 10.75, 10.7], [3.02, 4.46, 12.41], [2.04, 8.34, 14.29], [8.27, 12.3, 5.04], [14.02, 2.03, 6.54], [2.95, 2.15, 13.86], [3.44, 5.12, 1.67], [13.0, 13.96, 11.28], [0.44, 2.27, 10.29], [7.72, 5.41, 5.92], [3.01, 13.91, 10.83], [14.58, 4.03, 3.16], [12.62, 10.6, 13.18], [14.9, 8.31, 1.32], [5.29, 9.12, 4.65], [4.49, 11.91, 7.83]]}}, "density": {"method": "The volume that VASP's r²SCAN+rVV10 gave after the learned potential's quench.", "known_error": "It was about 4% under the measured density in 32 chalcogenide glasses and films.", "g_per_cm3": 4.88}, "thermal_conductivity": {"method": "Calculated by the harmonic theory of Allen and Feldman, in r²SCAN+rVV10 without spin, by our plane-wave PAW DFT code. That relaxed the cell's atoms again at its volume, to 0.003 eV/Å, and found its force constants by perturbation theory, at 300 eV and Γ. They were interpolated to 4×4×4 wavevectors. The long-ranged forces of the Born charges are left out in this cell, where the filled and empty levels at that k-point, which may be a defect's, lie within 0.5 eV, and the levels there are smeared by 0.05 eV. A mode's diffusivity sums its couplings to the others by the heat flux, and we gave that sum's delta function a Gaussian's standard deviation of 0.34 meV, which is four spacings of the lower half of the modes. The modes have Bose–Einstein statistics, and the structure is frozen at every temperature. Anharmonicity, the long free paths of sound waves, any electrons' heat and a film's interfaces are left out.", "known_error": "It usually reads low, and it failed its check on changes. For about 35 chalcogenide glasses and films at room temperature, it gave a median of about 0.75 of the measured value, and 0.6 to 1.15 for eight in ten. Most bulk selenides read about 0.7, as did Ge₂Sb₂Te₅, the best-measured film, while one laboratory's films and two Te-rich glasses mostly read high. It followed the changes among bulk Ge–Ga–Se glasses, but among like tellurides it did worse than assuming none. Other temperatures are unchecked, and many such glasses soften or crystallise below 600 K.", "at_300_k_w_per_m_k": 0.132, "along_x_y_and_z_at_300_k_w_per_m_k": [0.113, 0.148, 0.137], "by_temperature_w_per_m_k": {"100 K": 0.125, "150 K": 0.129, "200 K": 0.131, "250 K": 0.132, "300 K": 0.132, "400 K": 0.133, "500 K": 0.133, "600 K": 0.133}}, "run_times": ["r²SCAN+rVV10 relaxation, perturbation theory and Allen–Feldman sums in our DFT code (100 atoms): 1,097 s on 16 vCPUs (AMD EPYC)."]}